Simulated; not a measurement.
{"formula": "VPt6In", "space_group": "P4/mmm", "property": "Bader charges", "method": {"name": "r²SCAN, with Bader's analysis of the density", "program": "our DFT code", "known_error": "In our tests on over 100 crystals, our DFT code's and VASP's mean charges of an element differed by 0.01 e in the median, and by about 0.3 e at most, in perchlorates, where our DFT code's match a calculation with all the electrons."}, "notes": ["Sites are numbered by element in the order of the structure's list, and are given only where an element's atoms differ by 0.05 e or more.", "A Bader charge is not an oxidation state: in a salt it's usually smaller, and in an alloy it also counts how the atoms share the space.", "Our own script averages the atoms' charges, and gives any maximum of the density on a bond between two like atoms of a non-metal or metalloid to those atoms.", "Electrons between the atoms, as in an electride, count as an atom's unless the density has a maximum there.", "The values leave out spin–orbit coupling.", "The remaining notes are on the crystal's structure and ground state.", "r²SCAN can give a metal moments that are too large, or that the real one lacks, and can choose the wrong order."], "caution": "The crystal's structure or ground state is in some doubt; see the notes after the results.", "values": {"mean_charges_e": {"V": 1.45, "Pt": -0.43, "In": 1.1}, "charges_of_unlike_sites_e": {"Pt1": -0.38, "Pt2": -0.46, "Pt3": -0.43}, "mean_basin_volumes_Å3": {"V": 9.0, "Pt": 17.0, "In": 12.9}}, "structure": {"cell": {"a": 3.947, "c": 7.94}, "sites": [["V", "1a", 0, 0, 0], ["Pt", "1c", 0.5, 0.5, 0], ["Pt", "1d", 0.5, 0.5, 0.5], ["Pt", "4i", 0, 0.5, 0.2372], ["In", "1b", 0, 0, 0.5]], "relaxed_in": "r²SCAN", "starting_structure": "a calculated one from the Alexandria database"}, "ground_state": {"method": "r²SCAN", "program": "our DFT code", "energy_above_hull_meV_per_atom": 0, "magnetic_order": "antiferromagnetic", "kind_of_order_is_decided_in_this_method": false}, "notes_on_the_results": {"notes": ["The remaining notes are on the crystal's structure and ground state.", "The magnetic order is undecided, since the lowest states are too close to rank with confidence."]}, "run_times": {"this_property": ["Our DFT code, r²SCAN single point with Bader charges (16 atoms, 392 k-points, spin-polarised): 52 s on 16 vCPUs (AMD EPYC)."]}}